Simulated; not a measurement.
{"title": "HF breaking the Ge–Ge back bond of (*Ge)₂GeF₂, on Ge(111), with one F on each top Ge atom (after 1 F₂)", "sort": "cleavage of a back bond", "process": "chemical etching, by neutral molecules or atoms in a vacuum, with no ions, light or solvent", "equation": "(*Ge)₂GeF₂ + HF(g) → (*Ge)GeF₃ + *GeH", "notation": "A star marks an atom that is bound to the rest of the solid, a dot a dangling bond, and (g) one molecule or atom in the gas.", "surface": "Ge(111), with one F on each top Ge atom. It was made from the H-ended face, with F in place of each H. The surface had already been through (*Ge)₃GeF + F₂(g) → (*Ge)₂GeF₂ + *GeF. Each earlier step gave the lowest such product that a search found, whatever its barrier.", "molecules": ["HF, hydrogen fluoride"], "series": [{"series": "A molecule breaks one of a surface atom's bonds (the proton's relay: none; the surface: Ge(111), with one F on each top Ge atom; the site: 1; the bond: to *Ge (a back bond); the atom's end groups: F₂; the atom's bonds to the solid: 2; the earlier steps: 1 × F₂)", "what_changes": "the etchant", "here": "HF"}, {"series": "A molecule breaks one of a surface atom's bonds (the etchant: HF; the proton's relay: none; the atom's end groups: F₂; the atom's bonds to the solid: 2; the earlier steps: 1 × F₂; the kind of bond: one to the solid)", "what_changes": "the surface and its site, and where an atom has unlike bonds the one that breaks", "here": "Ge(111), with one F on each top Ge atom; site 1; (*Ge)₂GeF₂; bond to *Ge (a back bond)"}, {"series": "A molecule breaks one of a surface atom's bonds (the etchant: HF; the proton's relay: none; the surface: Ge(111), with one F on each top Ge atom; the site: 1; the atom's end groups at first: F; the kind of bond: one to the solid; the earlier steps' gas: F₂)", "what_changes": "the number of earlier steps on that atom", "here": "1, (*Ge)₂GeF₂, bond to *Ge (a back bond)"}, {"series": "A molecule breaks one of a surface atom's bonds (the etchant: HX; the proton's relay: none; the surface: Ge(111), with one X on each top Ge atom; the site: 1; the bond: to *Ge (a back bond); the atom's end groups: X₂; the atom's bonds to the solid: 2; the earlier steps: 1 × X₂)", "what_changes": "the halogen X", "here": "F"}], "method": {"slab": "The slab was cut from the bulk crystal, with 3 bilayers and an H-capped back. The lowest bilayer and its H are held. For this record DFT relaxed all but the 27 held atoms of the slab's 74 (Ge₅₄H₉F₁₁), in a periodic cell of 12.00 by 12.00 Å at 120° (1.25 nm²) that is 27.5 Å high. The cell's sides and the held atoms' places were set beforehand, with our DFT code, another plane-wave PAW code.", "dft": "Plane-wave PAW DFT in VASP 6.6.1, with a cutoff of 500 eV, a 2×2 mesh of k-points shifted from Γ by 0.5 and 0.5 of a step, Gaussian smearing of 0.01 eV and a dipole correction. Each gas is one molecule in a box, at the same cutoff. The PAW datasets are VASP's F_GW_new, Ge_GW, Ge_d and H_GW, whose projectors are applied in real space on slabs. Of an element's two, the one with the d shell as valence is for its atoms in the bonds that the search named, those that leave, those bound to N, O or F before the step, and a gas's. Structures were converged on r²SCAN+rVV10's own forces, to 0.045 eV/Å unless a doubt says otherwise, by our optimiser, in which a learned potential only chooses the next point. Each energy is then a single point from a fresh start, with its total moment held at a whole number. Where a closed shell on a slab had orbitals that polarise easily, or a narrow gap, a start with opposed moments was tried too, and a triplet if that won, if the gap was narrow or, in r²SCAN+rVV10, if one atom had filled and empty levels close together. A molecule with a small gap was tried at other total moments. Other methods began from r²SCAN+rVV10's moments, and on a slab kept an open shell's total. The lowest state is given, and that search can miss a lower one. The values in HSE06-D3(BJ), rev-vdW-DF2 and RPBE are such single points on r²SCAN+rVV10's structures, and not those methods' own minima or saddles. RPBE has no dispersion term, so can put a state that dispersion binds, as it does a large adsorbed molecule, far too high. Short launches in RPBE start each run, seed its spins, and print the charges of r²SCAN+rVV10's orbitals, which they then hold still. Their energies and forces, of which VASP can warn, aren't used. HSE06's exact exchange is on VASP's coarser grid (PRECFOCK = Fast), which by an estimate puts about 1% of such cases off by 0.02 to 0.05 eV, or over 10% of a small value.", "search": "Paths were searched with the potential PET-MAD (PET-MAD-S 1.6, learned from r²SCAN without spin), with D3(BJ) added. From 2 choices of reacting atoms it relaxed 97 poses with the bonds half made, tried to climb from 6 of them to saddles, and drove the bonds from 26 other starts, and found 4 paths, repeats included. 3 of the lowest paths were then tried in DFT. The record gives one that runs downhill from the gas if there is one, and otherwise the lowest, preferring those without side reactions. Each saddle has a negative curvature in DFT, and was followed down on both sides. A lower path, or another reaction altogether, may exist. Any barrier between the gas and the path's start wasn't searched for in DFT. Beside those counts, a second search from 23 new starts, with another learned potential, offered DFT one further path. The path that is given came from it. The lowest product was also sought by a second search, from new starts.", "zero_point_terms": "They are harmonic, from the vibrations of 11 atoms at and around the reacting bonds, with all the others held. DFT's are from central differences of 0.03 Å, which soften the turning of an X–H, so that a free H₂'s or HF's reads up to about 200i cm⁻¹. "}, "known_errors": ["Where 17 saddles from the same search were set against experiments, mostly for small molecules on silicon and metals, r²SCAN+rVV10's energy from the gas was off by 0.38 eV on average (70% of their mean size), and too low in 16. Against seven measured activation energies of eliminations from silanes, halodisilanes and germanes in the gas, r²SCAN+rVV10 with zero-point terms was off by 0.18 eV on average (8%), and missed our mark on the changes between like reactions (0.28 eV off, or about 100% of their mean size). On those molecules ωB97M-V (7%) and CCSD(T) (5%) met our marks. The highest step of one atom's removal didn't predict the measured activation energies of eight whole etches of Si and SiO₂, and missed our mark. Three of those, all by halogens or their atoms, had a stage for which no path to a stable product was found, and the other five were off by 0.8 eV on average (about 80%). These checks, and any counts of repeated searches, are from calculations in our DFT code, another code. The quickest 26 of 28 steps that were searched afresh in both codes had the same sort of outcome, though in one a search found only a part of the path. Their r²SCAN+rVV10 barriers and other energies differed by a mean 0.018 eV (under 2%), and by at most 0.05 eV but for two reaction energies (0.13 and 0.28 eV), whose searches probably found different products. The other 2 weren't compared.", "In a random 44 steps with a whole barrier, a harder search from another seed moved that by a mean 0.04 eV (3%), and lowered no highest saddle by over 0.05 eV, but in two it found only a barrier 0.3 or 0.5 eV (5 or 48%) higher. Of eight with a partial or stray path, it lowered one by 1.05 eV (75% of those barriers' mean). Of 11 with no barrier, it gave a saddle in one. ", "Energies are electronic ones, extrapolated to no smearing, with no zero-point, thermal or entropy terms and no spin–orbit coupling. They hold for this slab and coverage, and the slab's size wasn't varied for this case.", "A surface that earlier steps prepared may not be in its lowest form. "], "doubts": ["In the surface before the step F74 lies 1.9 Å under Ge46, where it may not get directly from the gas.", "Some of these results are doubtful; see the notes after them."], "reacting_bonds": {"mechanism_searched": "The reacting Ge atom gains F, and the Ge atom from which it parts gains H.", "site_and_mechanism": "directly", "bonds_to_form": ["Ge46–F75", "Ge40–H76"], "bonds_to_break": ["F75–H76", "Ge46–Ge40"]}, "outcome": "One saddle was found on the path.", "values": [{"quantity": "barrier", "definition": "The energy of the saddle less that of the adsorbed complex. The path itself starts 0.04 eV above the latter, and no barrier between those two was calculated.", "eV": {"r²SCAN+rVV10": 1.35, "HSE06-D3(BJ)": 1.44, "rev-vdW-DF2": 1.05, "RPBE": 0.99}, "agreement": "The slab's 3 methods with dispersion span 0.39 eV, or 29% of r²SCAN+rVV10's value.", "zero_point_term_to_add_eV": {"r²SCAN+rVV10": -0.06}}, {"quantity": "saddle's energy from the gas", "definition": "The energy of the saddle less that of the reactants apart. It's negative where the saddle lies below the gas's level.", "eV": {"r²SCAN+rVV10": 0.95, "HSE06-D3(BJ)": 1.17, "rev-vdW-DF2": 0.75, "RPBE": 1.02}, "agreement": "The slab's 3 methods with dispersion agree on the sign, and span 0.42 eV, or 44% of r²SCAN+rVV10's value. RPBE, without dispersion, has the same sign as r²SCAN+rVV10.", "zero_point_term_to_add_eV": {"r²SCAN+rVV10": 0.01}}, {"quantity": "reverse barrier", "definition": "The energy of the saddle less that of the path's end.", "eV": {"r²SCAN+rVV10": 0.92, "HSE06-D3(BJ)": 0.94, "rev-vdW-DF2": 0.6, "RPBE": 0.62}, "agreement": "The slab's 3 methods with dispersion span 0.34 eV, or 37% of r²SCAN+rVV10's value.", "zero_point_term_to_add_eV": {"r²SCAN+rVV10": 0.0}}, {"quantity": "largest rise", "definition": "Each method's own largest rise from one state to a later one, between the reactants and the products, among the states that it calculated. In r²SCAN+rVV10 it's from the adsorbed complex to the saddle.", "eV": {"r²SCAN+rVV10": 1.35, "HSE06-D3(BJ)": 1.44, "rev-vdW-DF2": 1.05, "RPBE": 1.02}, "agreement": "The slab's 3 methods with dispersion span 0.39 eV, or 29% of r²SCAN+rVV10's value.", "zero_point_term_to_add_eV": {"r²SCAN+rVV10": -0.06}}, {"quantity": "adsorption energy", "definition": "The energy of the adsorbed complex less that of the reactants apart. It's negative where the gas binds, before it reacts. Only places near the reacting sites were searched.", "eV": {"r²SCAN+rVV10": -0.41, "HSE06-D3(BJ)": -0.27, "rev-vdW-DF2": -0.3, "RPBE": 0.04}, "agreement": "The slab's 3 methods with dispersion agree on the sign, and span 0.14 eV, or 34% of r²SCAN+rVV10's value. RPBE, without dispersion, has the opposite sign to r²SCAN+rVV10.", "zero_point_term_to_add_eV": {"r²SCAN+rVV10": 0.07}}, {"quantity": "reaction energy", "definition": "The energy of the path's end less that of the reactants apart. It's negative where the step releases energy. The product is the minimum in which this path ends, and may not be the lowest.", "eV": {"r²SCAN+rVV10": 0.03, "HSE06-D3(BJ)": 0.23, "rev-vdW-DF2": 0.14, "RPBE": 0.4}, "agreement": "The slab's 3 methods with dispersion agree on the sign, and span 0.20 eV.", "zero_point_term_to_add_eV": {"r²SCAN+rVV10": 0.01}}], "rate_constants": {"about": "log₁₀ of rates in s⁻¹ over one saddle at one site, by harmonic transition-state theory. Each takes its method's energies, and r²SCAN+rVV10's quantum vibrations of the atoms that the zero-point terms cover, with those under 50 cm⁻¹ raised to that. The spread is that of the methods with dispersion. It isn't the whole error, since tunnelling, other paths, anharmonic motion and the other atoms' entropy are left out. None is given where a barrier is too low for the theory, or from a molecule that the method binds by under 3kT. They haven't been checked against measurements, and aren't rates of growth or etching.", "tables": [{"of": "From the gas over the saddle. It's for a free site and an ideal gas at 1 Torr, and holds while adsorbed molecules mostly desorb again. None is given where they would mostly fill the site. ", "rates": [{"celsius": 25, "log10_per_second": {"r²SCAN+rVV10": -12.5, "HSE06-D3(BJ)": -16.4, "rev-vdW-DF2": -9.2, "RPBE": -13.8}, "spread_in_decades": 7.2}, {"celsius": 250, "log10_per_second": {"r²SCAN+rVV10": -5.5, "HSE06-D3(BJ)": -7.7, "rev-vdW-DF2": -3.6, "RPBE": -6.2}, "spread_in_decades": 4.1}, {"celsius": 600, "log10_per_second": {"r²SCAN+rVV10": -1.6, "HSE06-D3(BJ)": -3.0, "rev-vdW-DF2": -0.5, "RPBE": -2.1}, "spread_in_decades": 2.5}]}, {"of": "From the adsorbed complex over the saddle. The molecule can desorb instead, so this doesn't rank gases by how readily they react. ", "rates": [{"celsius": 25, "log10_per_second": {"r²SCAN+rVV10": -8.9, "HSE06-D3(BJ)": -10.5, "rev-vdW-DF2": -3.8, "RPBE": null}, "spread_in_decades": 6.7}, {"celsius": 250, "log10_per_second": {"r²SCAN+rVV10": 0.6, "HSE06-D3(BJ)": -0.2, "rev-vdW-DF2": 3.6, "RPBE": null}, "spread_in_decades": 3.8}, {"celsius": 600, "log10_per_second": {"r²SCAN+rVV10": 5.7, "HSE06-D3(BJ)": null, "rev-vdW-DF2": 7.5, "RPBE": null}}]}, {"of": "Backwards from the path's end over the saddle. ", "rates": [{"celsius": 25, "log10_per_second": {"r²SCAN+rVV10": -2.6, "HSE06-D3(BJ)": -3.0, "rev-vdW-DF2": 2.8, "RPBE": 2.4}, "spread_in_decades": 5.8}, {"celsius": 250, "log10_per_second": {"r²SCAN+rVV10": 4.4, "HSE06-D3(BJ)": 4.2, "rev-vdW-DF2": 7.4, "RPBE": 7.2}, "spread_in_decades": 3.2}, {"celsius": 600, "log10_per_second": {"r²SCAN+rVV10": 8.1, "HSE06-D3(BJ)": 8.0, "rev-vdW-DF2": 9.9, "RPBE": 9.8}, "spread_in_decades": 1.9}]}]}, "notes": ["Where two minima follow each other on the path, the saddle between them wasn't located. They can differ in conformation or in bonding.", "F75–H76 parted between intermediate 1 and the path's end, along a rough scan that rose by 0.01 eV at most and stayed below the highest saddle.", "A separate search over sites and conformers found no product of this equation alone that lies more than 0.05 eV below this path's."], "states": {"about": "All of these are r²SCAN+rVV10's, unless a key names another method. An atom's number is its place in the cell, and a bonded neighbour is any atom within about 1.3 times the sum of the covalent radii, which at a saddle can be a mere contact. Energies count from the surface before the step, with any arriving gas far away. An imaginary wavenumber is from DFT's curvature along a direction that the optimiser's model gave, so its size is roughly a lower limit. Stiff vibrations are the harmonic ones above 1300 cm⁻¹, of the atoms around the reacting bonds alone. A slab's gap and edges are those of the whole thin slab at its k-points, surface states and underside included, so they aren't the material's own. Those points omit Γ, so they can overstate even the slab's gap, and serve only to compare states. Where a molecule has no bound empty level, its LUMO is a state of its box. The dipole is the whole cell's, and is positive where its positive end is on top. Bader's charges are left out where their basins were doubtful, and on a slab with covalent bonds between like atoms, where their signs can mislead. Hirshfeld's are on another scale, and are usually several times smaller. ", "in_order": [{"state": "the surface before the step", "is": "a minimum", "lengths_Å": {"Ge46–Ge40": 2.43}, "bonded_neighbours_Å": {"Ge40": "Ge49 2.42, Ge50 2.42, Ge46 2.43, Ge31 2.49", "Ge46": "F64 1.74, F73 1.76, F74 2.31, Ge37 2.43, Ge40 2.43"}, "hirshfeld_charges_e": {"Ge40": 0.01, "Ge46": 0.36}, "gap_eV": {"r²SCAN+rVV10": 1.49, "HSE06-D3(BJ)": 1.84}, "band_edges_from_the_vacuum_eV": {"r²SCAN+rVV10": {"highest_filled": -7.59, "lowest_empty": -6.09}, "HSE06-D3(BJ)": {"highest_filled": -7.87, "lowest_empty": -6.03}}, "dipole_e_Å": -2.0}, {"state": "the arriving gas", "is": "a molecule of HF", "lengths_Å": {"F75–H76": 0.92}, "stiff_vibrations_per_cm": [4055], "bonded_neighbours_Å": {"F75": "H76 0.92", "H76": "F75 0.92"}, "hirshfeld_charges_e": {"F75": -0.22, "H76": 0.22}, "homo_lumo_gap_eV": {"r²SCAN+rVV10": 9.72, "HSE06-D3(BJ)": 10.73}}, {"state": "the adsorbed complex", "is": "a minimum off the path, the lowest that was found with the gas whole, which may lie at another site", "energy_eV": -0.41, "lengths_Å": {"F75–H76": 0.94, "H76–F65": 1.73, "F75–Ge37": 2.9}, "stiff_vibrations_per_cm": [3706], "bonded_neighbours_Å": {"Ge37": "Ge46 2.43, Ge47 2.43, Ge52 2.43, Ge28 2.53", "F65": "Ge47 1.77", "F75": "H76 0.94", "H76": "F75 0.94"}, "hirshfeld_charges_e": {"Ge37": 0.02, "F65": -0.18, "F75": -0.17, "H76": 0.16}, "gap_eV": {"r²SCAN+rVV10": 1.5, "HSE06-D3(BJ)": 1.85}, "dipole_e_Å": -1.91}, {"state": "the path's start", "is": "a minimum", "energy_eV": -0.37, "lengths_Å": {"Ge46–F75": 2.73, "Ge40–H76": 3.36, "F75–H76": 0.94, "Ge46–Ge40": 2.44}}, {"state": "the saddle", "is": "a saddle", "energy_eV": 0.95, "lengths_Å": {"Ge46–F75": 2.17, "Ge40–H76": 2.33, "F75–H76": 0.95, "Ge46–Ge40": 4.07}, "angles_deg": {"H76–F75–Ge46": 112, "Ge40–Ge46–F75": 52, "F75–H76–Ge40": 154, "Ge46–Ge40–H76": 39}, "stiff_vibrations_per_cm": [3352], "bonded_neighbours_Å": {"Ge40": "Ge50 2.43, Ge49 2.43, Ge31 2.45", "Ge46": "F64 1.71, F73 1.74, F75 2.17, F70 2.20, Ge37 2.66", "F75": "H76 0.95, Ge46 2.17", "H76": "F75 0.95"}, "hirshfeld_charges_e": {"Ge40": -0.07, "Ge46": 0.48, "F75": -0.08, "H76": 0.15}, "gap_eV": {"r²SCAN+rVV10": 1.07, "HSE06-D3(BJ)": 1.43}, "dipole_e_Å": -1.83, "other_bonds_since_the_reactants": "Ge46–F70 formed, and Ge46–F74 parted"}, {"state": "intermediate 1", "is": "a minimum", "energy_eV": 0.92, "lengths_Å": {"Ge46–F75": 2.0, "Ge40–H76": 1.92, "F75–H76": 1.04, "Ge46–Ge40": 4.08}, "other_bonds_since_the_reactants": "Ge46–F70 formed, and Ge46–F74 parted"}, {"state": "the path's end", "is": "a minimum", "energy_eV": 0.03, "lengths_Å": {"Ge46–F75": 1.73, "Ge40–H76": 1.51, "F75–H76": 2.55, "Ge46–Ge40": 3.72}, "stiff_vibrations_per_cm": [2230], "bonded_neighbours_Å": {"Ge40": "H76 1.51, Ge49 2.40, Ge50 2.42, Ge31 2.44", "Ge46": "F64 1.70, F75 1.73, F73 1.75, Ge37 2.48", "F75": "Ge46 1.73", "H76": "Ge40 1.51"}, "hirshfeld_charges_e": {"Ge40": 0.05, "Ge46": 0.52, "F75": -0.19, "H76": -0.07}, "gap_eV": {"r²SCAN+rVV10": 1.49, "HSE06-D3(BJ)": 1.84}, "dipole_e_Å": -2.04, "other_bonds_since_the_reactants": "Ge46–F74 parted"}]}, "structures": {"about": "Positions in Å of the reacting groups and the atoms that hold them, with the vacuum along +z. The minima and saddles are r²SCAN+rVV10's. The slab is periodic in its plane, so two bonded atoms may be printed a cell apart.", "the path's start": "Ge31 5.96 8.07 11.75; Ge37 1.98 8.25 14.18; Ge40 6.04 8.22 14.25; Ge46 3.98 7.66 15.44; Ge49 8.08 7.03 14.80; Ge50 6.06 10.57 14.87; F64 3.77 8.76 16.77; F70 -0.09 6.97 16.58; F73 3.82 6.05 16.10; F74 4.02 6.28 13.54; F75 5.96 7.39 17.30; H76 6.87 7.15 17.32", "the saddle": "Ge31 5.99 8.06 11.70; Ge37 1.87 8.26 14.11; Ge40 5.62 7.92 14.12; Ge46 2.42 7.46 16.59; Ge49 7.84 7.12 14.74; Ge50 5.97 10.25 14.73; F64 2.15 7.90 18.21; F70 0.26 7.07 16.47; F73 2.67 5.73 16.65; F74 3.27 6.22 14.06; F75 4.51 7.67 17.13; H76 5.08 7.61 16.37", "the path's end": "Ge31 6.01 8.08 11.63; Ge37 1.86 8.26 14.28; Ge40 6.02 8.11 14.08; Ge46 3.10 7.60 16.32; Ge49 8.03 7.03 14.81; Ge50 5.90 10.40 14.86; F64 2.16 7.75 17.73; F70 -0.26 6.88 16.56; F73 3.66 5.94 16.36; F74 3.24 6.17 13.80; F75 4.54 8.49 16.67; H76 4.87 7.22 14.49"}, "notes_on_the_results": {"doubts": ["By intermediate 1, Ge46–F74 parted too. The equation doesn't show that, and the energies include it."]}, "run_times": ["r²SCAN+rVV10 relaxation in VASP, with the learned potential PET-MAD choosing the steps, 2 runs (72 atoms): 1,250 to 1,256 s each on 16 vCPUs (AMD EPYC).", "r²SCAN+rVV10 single point in VASP, after a rough start in RPBE, 14 runs (72 to 76 atoms): 392 to 1,611 s each on 32 vCPUs (AMD EPYC, Intel Xeon).", "search for the lowest product with the learned potential PET-MAD and D3(BJ), 2 runs (74 to 76 atoms): 107 to 149 s each on 16 vCPUs (AMD EPYC, Intel Xeon).", "r²SCAN+rVV10 relaxation in VASP, with the learned potential PET-MAD choosing the steps, 11 runs (72 to 76 atoms): 515 to 4,582 s each on 32 vCPUs (AMD EPYC, Intel Xeon).", "r²SCAN+rVV10 relaxation of a molecule in VASP, with the learned potential PET-MAD choosing the steps, 2 runs (2 atoms): 112 to 123 s each on 8 vCPUs (AMD EPYC).", "r²SCAN+rVV10 single point of a molecule in VASP, after a rough start in RPBE, 2 runs (2 atoms): 94 to 95 s each on 8 vCPUs (AMD EPYC).", "relaxations with the learned potential PET-MAD and D3(BJ) (74 atoms): 149 s on 8 vCPUs (AMD EPYC).", "search for the step's paths with the learned potential PET-MAD and D3(BJ) (76 atoms): 3,171 s on 16 vCPUs (Intel Xeon).", "starts for a second search with the learned potential PET-MAD and D3(BJ) (76 atoms): 290 s on 8 vCPUs (AMD EPYC).", "searches for saddles and their ends with a learned potential, and not DFT (76 atoms): 115 s on one shared H100.", "single points on a second search's paths with the learned potential PET-MAD and D3(BJ) (76 atoms): 34 s on 4 vCPUs (AMD EPYC).", "r²SCAN+rVV10 search for saddles and their ends in VASP, with the learned potential PET-MAD choosing the steps (76 atoms): 14,111 s on 32 vCPUs (AMD EPYC).", "first guesses at the step's saddles with the learned potential PET-MAD and D3(BJ) (76 atoms): 230 s on 16 vCPUs (AMD EPYC).", "relaxations with a learned potential, and not DFT (76 atoms): 39 s on one shared H100.", "checks of the proposed structures with the learned potential PET-MAD and D3(BJ) (76 atoms): 16 s on 8 vCPUs (AMD EPYC).", "rev-vdW-DF2 single point of a molecule in VASP, after a rough start in RPBE (2 atoms): 34 s on 8 vCPUs (AMD EPYC).", "RPBE single point of a molecule in VASP, after a rough start in RPBE (2 atoms): 20 s on 8 vCPUs (AMD EPYC).", "HSE06-D3(BJ) single point of a molecule in VASP, after a rough start in RPBE (2 atoms): 30 s on 8 vCPUs (AMD EPYC).", "rev-vdW-DF2 single point in VASP, after a rough start in RPBE, 4 runs (74 to 76 atoms): 331 to 1,017 s each on 16 vCPUs (AMD EPYC, Intel Xeon).", "RPBE single point in VASP, after a rough start in RPBE, 4 runs (74 to 76 atoms): 213 to 835 s each on 16 vCPUs (AMD EPYC).", "HSE06-D3(BJ) single point in VASP, after a rough start in RPBE, 4 runs (74 to 76 atoms): 2,293 to 10,108 s each on 32 vCPUs (AMD EPYC, Intel Xeon).", "r²SCAN+rVV10 force constants by finite differences in VASP, 4 runs (74 to 76 atoms): 7,540 to 19,600 s each on 32 vCPUs (AMD EPYC, Intel Xeon).", "r²SCAN+rVV10 force constants by finite differences in VASP (2 atoms): 263 s on 8 vCPUs (AMD EPYC)."]}